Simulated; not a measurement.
{"formula": "SrSnF6", "space_group": "R-3", "property": "lattice thermal conductivity", "of": {"temperature_K": 600}, "method": {"name": "the phonons' Boltzmann equation with three-phonon, four-phonon and isotope scattering, and wave-like tunnelling between branches, on forces from r²SCAN", "program": "The DFT code, phono3py 4.13 and FourPhonon 1.3, with our own scripts for the force constants", "known_error": "In our tests near 300 K, some in PBEsol, crystals that were too anharmonic for this method or had imaginary modes came out at 0.3 to 4 times the measured value."}, "notes": ["The crystal is taken as perfectly ordered, and any mixing of its elements on one kind of site, as in a solid solution, would usually lower the conductivity, and greatly if their masses differ widely.", "Wavevectors q are in the reciprocal axes of the conventional cell.", "The values leave out spin–orbit coupling.", "The remaining notes are on the crystal's structure and ground state.", "The gap of a halide in r²SCAN is typically 25 to 35% too narrow, by our tests."], "caution": "Some of these results are doubtful; see the notes after them.", "values": {"conductivity_W_per_m_K": null}, "structure": {"cell": {"a": 6.03, "c": 15.206}, "sites": [["Sr", "3a", 0, 0, 0], ["Sn", "3b", 0, 0, 0.5], ["F", "18f", 0.0353, 0.4504, 0.2416]], "relaxed_in": "r²SCAN", "starting_structure": "a guess, made by putting other elements into another crystal's structure, and relaxing or resizing it with learned potentials"}, "ground_state": {"method": "r²SCAN", "program": "dft", "energy_above_hull_meV_per_atom": 16, "magnetic_order": "none"}, "notes_on_the_results": {"notes": ["The conductivity isn't settled, since at 600 K the calculated widths of its phonons are on average 49.6% of their frequencies, counting none as over 100%, and we trust this perturbation theory only up to 8%. Without four-phonon scattering, whose calculated rates are unsure once they are so high, the mean width would be 13.8%. The fitted force constants give no imaginary phonon.", "The solution itself came to 0.66 W/(m K), as a mean over directions. That and the figures below may be far off, and count as no values. In our tests, crystals that were too anharmonic mostly came out at 0.4 to 0.9 times their measured conductivities, but CuI at 4 times. The force constants were fitted to the forces in 170 randomly displaced supercells, with Born charges found by perturbation theory with r²SCAN.", "By direction, the solution came to 0.66 W/(m K) in the plane of a and b, and 0.66 along c.", "The heat capacity is 1.99 MJ/(m³ K). In displacements as large as classical thermal motion's, the cubic forces are 28% of the harmonic ones. The strongest bonds set that figure, which says little of a loosely held atom. Over all the modes, most of which carry little heat, the phonons' widths are on average 49.6% of their frequencies, and would be 13.8% without four-phonon scattering. Four-phonon collisions make 67% of the scattering of those that carry the heat.", "Half of the heat is carried by phonons below 189 cm⁻¹, and nine tenths below 490, in a spectrum that reaches 620 and whose widest gap runs from 290 to 480. Half is carried by free paths of over 0.14 nm, in modes that hold 12% of the heat capacity. Half is carried by phonons that are faster than 1.3 km/s, and half by those that live longer than 0.12 ps. These medians follow whichever modes still carry the heat, so more scattering can raise them.", "By frequency, in steps of 100 cm⁻¹ from zero, the shares of the heat are 27, 24, 38, 0, 2 and 7%, with 2% above 600. By branch, counted from the lowest at each wavevector, the first 6 carry 8, 7, 2, 3, 4 and 3%, and the other 18 together 73%.", "These are the 8 modes with the largest shares of the heat on this mesh of 1,815 wavevectors, each with its number of equivalent wavevectors, its frequency, speed and lifetime, and their joint share: branch 1 at q = (1/11, 0, 0), ×6, 8 cm⁻¹, 1.7 km/s, 0.90 ps, 0.9%; branch 1 at q = (1/11, 0, 1/5), ×6, 9 cm⁻¹, 1.7 km/s, 0.84 ps, 0.7%; branch 1 at q = (0, 1/11, 1/5), ×6, 8 cm⁻¹, 1.1 km/s, 1.6 ps, 0.5%; branch 1 at q = (1/11, 0, 2/5), ×6, 12 cm⁻¹, 1.5 km/s, 0.97 ps, 0.5%; branch 1 at q = (0, 0, 1/5), ×2, 9 cm⁻¹, 1.9 km/s, 0.95 ps, 0.4%; branch 2 at q = (0, 0, 1/5), ×2, 9 cm⁻¹, 1.9 km/s, 0.95 ps, 0.4%; branch 3 at q = (1/11, 0, 0), ×6, 14 cm⁻¹, 2.3 km/s, 0.17 ps, 0.3%; branch 2 at q = (0, 6/11, 4/5), ×6, 33 cm⁻¹, 2.1 km/s, 0.34 ps, 0.3%. The modes nearest Γ also stand for the longer waves that the mesh misses, so their shares, and those of the lowest frequencies, depend on the mesh. The four-phonon rates are sampled at random, so the lifetime and share of a mode that is scattered mostly that way can be far off.", "It would be 41% higher without four-phonon scattering, the same with one isotope of each element, and the same by relaxation times, which treat every collision as resisting the flow. Tunnelling between modes gives 93% of it, or 0.61 W/(m K), which is left out of the shares of the heat above. In grains of 100 nm, whose walls scatter every phonon, it is 0.66 W/(m K), or 100% as much. That includes 0.61 W/(m K) of tunnelling, which was calculated again with the walls' scattering added to the modes' widths. Of the heat in those grains, tunnelling aside, half is carried below 189 cm⁻¹ and nine tenths below 491, and the lowest three branches carry 17%. Tunnelling isn't calculated again for the mean values without four-phonon scattering and with one isotope of each element, but is held at 0.61 W/(m K).", "By the fitted force constants, the lowest optical mode at Γ is 45 cm⁻¹, with 100% of its kinetic energy on F; and the lowest mode of the waves that double the cell, at q = (0, 1/2, 1), is 27 cm⁻¹, moving the atoms mostly perpendicular to c, with 40% of its kinetic energy on Sn, 33% on F and 27% on Sr. Under 40 cm⁻¹ the fit can be off by tens of cm⁻¹, and can hide a weak instability. A mode can be low because its atoms are heavy, so these shares needn't show which atom is held most loosely.", "At 600 K its phonons are strongly damped. Heat then also shifts their frequencies, which is left out, and can change the value by a third or more.", "A separate calculation of its harmonic spectrum, by frozen waves, found no imaginary mode at its own wavevectors.", "The remaining notes are on the crystal's structure and ground state.", "The crystal lies 16 meV per atom above another structure of this formula, one from our own calculations in space group P4_2/m."]}, "run_times": {"this_property": ["Drawing of randomly displaced supercells: 1 s on 4 vCPUs (AMD EPYC).", "r²SCAN single point, 172 runs: from 5 s (24 atoms, 4 k-points) to 35 s (40 atoms, 2×2×2 k-mesh) on 4 vCPUs, summing to 39 min.", "r²SCAN single point, 2 runs (40 atoms, 12 k-points): 8 s each on 16 vCPUs (AMD EPYC).", "r²SCAN DFPT permittivity and Born charges with their ground state (8 atoms, 4×4×4 k-mesh, further k-points of its own for the field's response): 5 s on 16 vCPUs (AMD EPYC).", "phono3py and FourPhonon, phonon Boltzmann transport with three-phonon scattering and randomly sampled four-phonon processes, after a fit of force constants to given forces (8 atoms, 1,815 three-phonon q-points): 4.7 min on 16 vCPUs (AMD EPYC).", "Together these used 4.0 vCPU-hours."]}}